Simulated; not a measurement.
{"formula": "RbMg(CO3)F", "space_group": "P-62m", "property": "Bader charges", "method": {"name": "r²SCAN, with Bader's analysis of the density", "program": "our DFT code", "known_error": "In our tests on over 100 crystals, our DFT code's and VASP's mean charges of an element differed by 0.01 e in the median, and by about 0.3 e at most, in perchlorates, where our DFT code's match a calculation with all the electrons."}, "notes": ["A Bader charge is not an oxidation state: in a salt it's usually smaller, and in an alloy it also counts how the atoms share the space.", "Our own script averages the atoms' charges, and gives any maximum of the density on a bond between two like atoms of a non-metal or metalloid to those atoms.", "The remaining notes are on the crystal's structure and ground state.", "The gap in r²SCAN is typically 20 to 30% too narrow, by our tests."], "structure": {"cell": {"a": 9.017, "c": 3.934}, "sites": [["Rb", "3f", 0.3846, 0, 0], ["Mg", "3g", 0.7211, 0, 0.5], ["C", "1b", 0, 0, 0.5], ["C", "2d", "1/3", "2/3", 0.5], ["O", "3g", 0.1425, 0, 0.5], ["O", "6k", 0.2012, 0.6849, 0.5], ["F", "3f", 0.7233, 0, 0]], "relaxed_in": "r²SCAN", "starting_structure": "a measured one from the Crystallography Open Database"}, "values": {"mean_charges_e": {"Rb": 0.89, "Mg": 1.79, "C": 2.38, "O": -1.39, "F": -0.9}, "mean_basin_volumes_Å3": {"Rb": 23.7, "Mg": 4.6, "C": 3.5, "O": 15.2, "F": 14.9}}, "ground_state": {"method": "r²SCAN", "program": "our DFT code", "energy_above_hull_meV_per_atom": 0, "magnetic_order": "none"}, "run_times": {"this_property": ["Our DFT code, r²SCAN single point with Bader charges (21 atoms, 160 k-points): 21 s on 4 vCPUs (AMD EPYC)."]}}